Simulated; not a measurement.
{"material": "amorphous SiO₂/largely crystalline HfO₂ with an oxide layer of 75% B and 25% Hg", "family": "dipole layers between amorphous silica and largely crystalline hafnia", "design": {"dopant": "Hg", "codopant": "B", "share": 75}, "added_cations_1e14_per_cm2": {"B": 5.44, "Hg": 1.81}, "method": "Learned potentials made this structure. NEP89 quenched the two films, and PET-MAD relaxed them, and then, with every mass set to 25 u, melted the middle of the stack at 5000 K, held it at 3200 K for 4.5 ps, cooled it to 1400 K in 9 ps and then to 100 K, and relaxed it. r²SCAN at 500 eV (PAW, Γ point, dipole correction) then relaxed it for up to 12 steps, towards 0.12 eV/Å. Atoms tagged 0 stayed where the potentials put them, and those tagged 2 moved as one body. The undoped stacks' and crystalline oxides' values were calculated beforehand in the DFT code, with the same PAW files. A threshold shift is the vacuum step of a blank, which is the same stack with a layer of HfO₂, less this stack's.", "check_against_measurements": "This method missed its check: for six elements, differences between mean shifts were 0.32 V off, where 0.25 was allowed and predicting no change gives 0.44. That supports a large change's direction, and not its size. The other quantities are unchecked. No measured shift was compared for B. No measured shift was compared for Hg.", "limits": "There is no silicon channel, gate metal or fixed charge, and the layer was put at the interface by hand. The potentials have no explicit long-range electrostatics. PET-MAD's energies favour large dipoles more than r²SCAN's do, so it probably exaggerates differences between layers. The slab's free faces can set its gap. The melt's height is fixed by an assumed volume for each oxide, which the added thickness mostly repeats.", "note": "This is one small glass. Its step scatters from glass to glass by 0.6 to 1.2 V, depending on the layer, so only the mean of many is a prediction. A state's shares are as the DFT code divides it among the atoms, and another division would give other shares.", "zero_of_the_shifts": "The blank only adds HfO₂ to HfO₂, which should shift nothing, yet its vacuum step lies 0.26 ± 0.05 V from that of the stack with no layer, for an unknown cause. So the zero of these shifts is unsure by about that much, and those from the blank were mostly more negative than the measured ones.", "threshold_shift_of_all_cells_V": {"mean": -0.563, "standard_error": 0.1, "cells": 96, "mean_from_the_stack_with_no_layer": -0.303}, "r2SCAN": {"vacuum_step_hafnia_less_silica_eV": -0.964, "slab_gap_eV": 2.325, "highest_filled_state_shares": {"Si": 0.0, "O": 0.95, "Hf": 0.04, "B": 0.0, "Hg": 0.0}, "lowest_empty_state_shares": {"Si": 0.0, "O": 0.46, "Hf": 0.07, "B": 0.03, "Hg": 0.44}, "threshold_shift_V": -0.51, "largest_force_left_eV_per_angstrom": 0.803, "dopants": {"B": {"effective_coordination_number": 2.94, "oxygen_bond_angstrom": 1.373, "share_of_its_oxygens_on_Si": 0.12, "share_of_its_oxygens_on_Hf": 0.82}, "Hg": {"effective_coordination_number": 2.9, "oxygen_bond_angstrom": 2.152, "share_of_its_oxygens_on_Si": 0.17, "share_of_its_oxygens_on_Hf": 0.67}}, "Si_O_Si_bridges": 45, "oxygens_on_one_Si": 6, "O_O_bonds": 0}, "structure_from_the_learned_potentials": {"cell_angstrom": [10.5, 10.5, 29.0], "elements": "Si Si O O O O O Si O O Si O O O Si O O O Si O O Si Si O O O O Si O O O O Si O Si O Si O Si O O O O O Si O Si Si Si O O Si Si O O O O O O Si O O O O O Si O Si Si O Si O O O O Hf O Hf Hf Hf O O O O O O Hf Hf Hf O O O Hf Hf Hf O O O O O Hf O O O O Hf Hf O O Hf O Hf O O O Hf Hf O O O Hf Hf O O Hf O Hf Hf O Hf O Hf O O O O O O O O O O O O O O O O O B Hg Hg O O O B B B O B O O B", "tags": "0001110101000000110010010001101100011110110111111000000001011011000101102221221221121121121221121121222211112222121212121211112221221111111122221111111111111111111", "positions_angstrom": [[7.484, 8.54, 6.381], [7.099, 0.85, 6.37], [1.597, 6.34, 6.038], [5.895, 0.847, 12.135], [5.542, 3.897, 12.222], [8.437, 0.029, 11.615], [4.735, 9.194, 9.047], [1.499, 7.952, 11.299], [6.748, 2.186, 5.503], [0.439, 0.661, 11.094], [2.865, 2.581, 6.506], [6.34, 3.605, 7.614], [8.898, 7.745, 6.428], [1.711, 3.65, 6.069], [1.023, 4.974, 6.68], [5.766, 0.5, 7.269], [3.953, 6.034, 12.344], [8.036, 4.707, 12.028], [5.43, 6.338, 6.144], [4.28, 2.982, 5.866], [7.371, 2.466, 10.841], [6.027, 9.98, 8.52], [9.657, 0.68, 8.2], [9.919, 2.966, 11.62], [5.428, 6.012, 7.76], [2.886, 7.628, 7.995], [1.308, 4.886, 8.282], [4.04, 4.484, 11.936], [1.482, 6.536, 10.497], [9.919, 5.189, 6.488], [6.688, 0.252, 9.728], [10.412, 5.296, 12.922], [6.574, 5.019, 8.396], [10.076, 2.051, 8.994], [5.82, 3.424, 6.073], [1.632, 2.861, 10.3], [7.141, 0.89, 11.117], [3.008, 3.75, 12.961], [3.234, 6.907, 13.541], [6.456, 7.503, 5.715], [3.842, 1.517, 10.551], [9.915, 5.064, 10.205], [7.07, 8.876, 7.929], [2.064, 7.753, 12.794], [6.859, 3.939, 11.268], [6.465, 4.803, 9.96], [9.65, 4.577, 11.746], [4.269, 0.853, 11.97], [9.818, 10.012, 10.88], [3.097, 2.569, 8.105], [2.08, 8.963, 5.909], [1.762, 10.338, 6.74], [2.645, 7.499, 6.391], [8.332, 1.097, 7.389], [2.472, 10.2, 8.183], [7.482, 9.965, 5.569], [10.321, 6.966, 8.439], [2.478, 8.845, 10.366], [4.007, 6.961, 5.701], [0.554, 5.85, 9.385], [3.866, 9.894, 12.468], [2.395, 1.121, 5.985], [9.482, 9.982, 9.282], [3.769, 4.132, 10.354], [0.201, 0.15, 7.069], [9.241, 6.435, 7.318], [7.943, 5.784, 8.009], [0.225, 2.156, 10.505], [3.154, 8.936, 8.917], [10.499, 8.628, 11.368], [3.113, 2.766, 9.733], [5.884, 4.93, 5.417], [5.685, 4.112, 21.567], [5.687, 7.612, 21.56], [8.212, 0.619, 21.761], [2.972, 9.249, 17.672], [8.21, 7.617, 21.758], [4.428, 0.612, 23.144], [5.57, 0.523, 19.395], [9.678, 4.115, 23.156], [2.958, 7.609, 21.751], [5.194, 5.421, 15.796], [4.048, 7.516, 17.004], [0.438, 0.625, 21.563], [1.408, 5.714, 17.432], [1.476, 8.002, 18.129], [4.43, 4.11, 23.15], [0.802, 4.287, 18.961], [4.271, 10.067, 14.468], [5.718, 2.364, 23.524], [2.134, 5.427, 19.951], [0.434, 4.112, 21.573], [9.678, 7.615, 23.145], [8.129, 2.353, 18.456], [5.8, 7.315, 15.695], [3.279, 2.358, 23.579], [7.333, 3.947, 17.562], [5.707, 1.083, 14.938], [0.47, 9.367, 23.507], [4.334, 9.135, 19.271], [1.847, 9.363, 22.04], [0.436, 7.611, 21.562], [2.962, 0.615, 21.754], [3.28, 9.36, 23.565], [9.822, 9.839, 18.118], [8.165, 9.469, 17.187], [3.966, 4.316, 19.862], [7.028, 0.648, 17.975], [8.529, 5.87, 23.578], [9.682, 0.616, 23.147], [5.689, 0.622, 21.565], [1.843, 2.362, 22.053], [6.895, 7.678, 17.571], [5.718, 9.363, 23.512], [10.017, 1.626, 18.481], [7.094, 5.865, 22.049], [2.893, 2.015, 18.159], [8.21, 4.116, 21.77], [2.692, 2.805, 15.175], [3.28, 5.865, 23.575], [5.774, 7.652, 19.413], [7.097, 9.367, 22.048], [6.017, 9.414, 15.558], [9.324, 4.025, 19.104], [8.338, 5.59, 18.309], [4.377, 2.266, 19.615], [4.427, 7.61, 23.139], [1.842, 5.86, 22.052], [8.531, 9.366, 23.576], [3.357, 5.659, 16.621], [0.469, 5.867, 23.524], [7.094, 2.366, 22.055], [8.956, 5.871, 16.325], [1.357, 3.06, 17.12], [1.535, 0.33, 18.239], [4.691, 5.997, 19.292], [7.245, 6.162, 19.859], [6.849, 9.377, 19.924], [10.198, 6.426, 18.768], [4.17, 0.553, 17.752], [8.531, 2.365, 23.583], [5.718, 5.864, 23.516], [0.47, 2.362, 23.526], [2.959, 4.111, 21.767], [2.677, 6.05, 14.789], [1.89, 2.756, 19.781], [9.115, 8.203, 15.987], [7.943, 0.296, 15.664], [6.997, 2.181, 19.994], [3.078, 2.733, 13.852], [9.436, 4.334, 14.671], [6.818, 3.731, 15.217], [0.318, 2.706, 14.958], [3.656, 1.562, 13.392], [7.502, 6.92, 14.795], [0.839, 6.824, 18.102], [1.362, 2.888, 15.732], [6.636, 0.213, 15.378], [3.593, 3.997, 17.866], [0.123, 0.427, 18.309], [2.878, 9.814, 15.744], [4.419, 7.899, 14.182], [8.578, 7.018, 15.643]]}, "structure_after_r2SCAN": {"cell_angstrom": [10.5, 10.5, 29.0], "elements": "Si Si O O O O O Si O O Si O O O Si O O O Si O O Si Si O O O O Si O O O O Si O Si O Si O Si O O O O O Si O Si Si Si O O Si Si O O O O O O Si O O O O O Si O Si Si O Si O O O O Hf O Hf Hf Hf O O O O O O Hf Hf Hf O O O Hf Hf Hf O O O O O Hf O O O O Hf Hf O O Hf O Hf O O O Hf Hf O O O Hf Hf O O Hf O Hf Hf O Hf O Hf O O O O O O O O O O O O O O O O O B Hg Hg O O O B B B O B O O B", "tags": "0001110101000000110010010001101100011110110111111000000001011011000101102221221221121121121221121121222211112222121212121211112221221111111122221111111111111111111", "positions_angstrom": [[7.484, 8.54, 6.381], [7.099, 0.85, 6.37], [1.597, 6.34, 6.038], [5.952, 0.781, 12.093], [5.604, 3.88, 12.241], [8.478, 0.003, 11.611], [4.735, 9.194, 9.047], [1.498, 7.907, 11.282], [6.748, 2.186, 5.503], [0.462, 0.637, 11.083], [2.865, 2.581, 6.506], [6.34, 3.605, 7.614], [8.898, 7.745, 6.428], [1.711, 3.65, 6.069], [1.023, 4.974, 6.68], [5.766, 0.5, 7.269], [3.945, 5.961, 12.337], [8.089, 4.681, 12.068], [5.43, 6.338, 6.144], [4.28, 2.982, 5.866], [7.409, 2.455, 10.844], [6.027, 9.98, 8.52], [9.657, 0.68, 8.2], [9.96, 2.972, 11.6], [5.428, 6.012, 7.76], [2.886, 7.628, 7.995], [1.308, 4.886, 8.282], [4.09, 4.42, 11.944], [1.494, 6.498, 10.48], [9.919, 5.189, 6.488], [6.718, 0.257, 9.708], [10.542, 5.344, 12.786], [6.574, 5.019, 8.396], [10.076, 2.051, 8.994], [5.82, 3.424, 6.073], [1.688, 2.799, 10.331], [7.215, 0.874, 11.089], [3.117, 3.657, 13.026], [3.291, 6.914, 13.495], [6.456, 7.503, 5.715], [3.931, 1.442, 10.384], [9.89, 5.048, 10.158], [7.07, 8.876, 7.929], [2.097, 7.725, 12.77], [6.921, 3.937, 11.272], [6.498, 4.795, 9.97], [9.69, 4.586, 11.71], [4.36, 0.708, 11.739], [9.85, 9.981, 10.87], [3.097, 2.569, 8.105], [2.08, 8.963, 5.909], [1.762, 10.338, 6.74], [2.645, 7.499, 6.391], [8.332, 1.097, 7.389], [2.472, 10.2, 8.183], [7.482, 9.965, 5.569], [10.321, 6.966, 8.439], [2.448, 8.822, 10.346], [4.007, 6.961, 5.701], [0.544, 5.84, 9.371], [4.004, 9.741, 12.221], [2.395, 1.121, 5.985], [9.494, 9.978, 9.278], [3.815, 4.061, 10.379], [0.201, 0.15, 7.069], [9.241, 6.435, 7.318], [7.943, 5.784, 8.009], [0.253, 2.135, 10.497], [3.154, 8.936, 8.917], [10.505, 8.589, 11.357], [3.143, 2.732, 9.707], [5.884, 4.93, 5.417], [5.99, 3.965, 20.988], [5.993, 7.465, 20.982], [8.518, 0.472, 21.183], [3.247, 9.176, 17.337], [8.515, 7.47, 21.18], [4.734, 0.465, 22.566], [5.904, 0.394, 18.87], [9.984, 3.967, 22.578], [3.264, 7.462, 21.173], [5.345, 5.419, 15.668], [4.63, 7.688, 16.812], [0.743, 0.478, 20.984], [1.338, 5.302, 17.031], [2.029, 7.487, 17.442], [4.735, 3.963, 22.571], [1.005, 3.938, 18.68], [4.465, 10.017, 14.209], [6.024, 2.217, 22.946], [2.387, 5.252, 19.355], [0.74, 3.965, 20.995], [9.984, 7.468, 22.567], [8.44, 2.278, 17.894], [6.035, 7.262, 15.249], [3.584, 2.211, 23.0], [7.658, 3.819, 16.861], [5.923, 1.273, 14.817], [0.776, 9.22, 22.929], [4.519, 9.145, 19.009], [2.152, 9.216, 21.462], [0.742, 7.464, 20.984], [3.268, 0.468, 21.175], [3.585, 9.213, 22.987], [10.17, 9.812, 17.532], [8.51, 9.395, 16.612], [4.28, 4.124, 19.36], [7.38, 0.536, 17.487], [8.834, 5.723, 22.999], [9.987, 0.469, 22.569], [5.995, 0.475, 20.986], [2.148, 2.215, 21.474], [7.291, 7.569, 17.021], [6.023, 9.216, 22.933], [10.306, 1.538, 18.22], [7.4, 5.718, 21.471], [3.237, 1.881, 17.591], [8.515, 3.968, 21.192], [2.9, 2.382, 15.078], [3.585, 5.718, 22.997], [5.967, 7.582, 18.796], [7.402, 9.22, 21.47], [6.303, 9.507, 15.101], [9.518, 4.045, 18.525], [8.521, 5.606, 17.671], [4.765, 2.176, 18.97], [4.733, 7.462, 22.561], [2.148, 5.712, 21.474], [8.837, 9.219, 22.998], [3.475, 5.877, 16.775], [0.774, 5.72, 22.945], [7.4, 2.219, 21.476], [9.033, 5.947, 15.642], [1.473, 2.771, 16.838], [1.842, 0.212, 17.909], [4.796, 5.885, 18.631], [7.378, 6.03, 19.232], [7.129, 9.206, 19.309], [10.206, 6.714, 18.037], [4.504, 0.387, 17.21], [8.836, 2.218, 23.005], [6.024, 5.717, 22.938], [0.776, 2.215, 22.948], [3.264, 3.964, 21.189], [2.875, 6.197, 14.87], [2.323, 2.549, 19.308], [9.341, 8.257, 15.225], [8.215, 0.413, 15.23], [7.311, 2.119, 19.412], [3.223, 2.516, 13.728], [10.117, 4.387, 14.727], [5.982, 3.412, 15.319], [0.594, 2.606, 14.585], [3.749, 1.4, 13.15], [7.614, 7.02, 14.123], [0.951, 6.582, 17.514], [1.562, 2.631, 15.488], [6.898, 0.33, 15.056], [3.79, 3.896, 17.34], [0.425, 0.364, 17.932], [3.037, 9.668, 15.402], [4.568, 7.894, 13.94], [8.734, 7.101, 14.896]]}, "run_times": ["melt and quench of 2 cells with the learned potential PET-MAD, 64 runs (163 atoms): 2,008 to 6,392 s each on 4 vCPUs (AMD EPYC, Intel Xeon).", "r²SCAN relaxation, 120 runs (163 atoms): 135 to 1,587 s each on 16 vCPUs (AMD EPYC, Intel Xeon).", "HSE06 single point, 3 runs (163 atoms): 745 to 1,022 s each on 16 vCPUs (Intel Xeon)."]}